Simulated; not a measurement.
{"formula": "Y3Sc4S8", "space_group": "C2/m", "property": "relaxed structure and formation energy", "method": {"name": "r²SCAN", "program": "dft", "known_error": "On compounds other than oxides and halides in our tests, it missed measured formation enthalpies by 0.06 eV per atom and volumes by 1.6% on average. Its competing phases and elements may have used any of our builds. Put on one zero, their energies agreed within 0.13 meV per atom in nine of ten, but about one magnetic run in fifty ended in another state."}, "notes": ["A learned potential took the relaxation's first steps, and DFT finished it. No distortion of lower symmetry was looked for, except any that an order of spins or orbitals brings, so the crystal may be unstable against one.", "The hull is built from a list of measured and predicted phases of these elements, in the same method. Most of those were relaxed by a learned potential and then loosely by DFT, which in a few left the potential's cell as it was.", "In our tests the cohesive energies of 22 transition metals missed by 0.4 eV per atom on average, and a compound carries its elements' errors in proportion.", "The states at the Fermi level are averaged over about 0.1 eV.", "A label such as Y1 counts that element's sites, in the structure's order.", "The formation energy is relative to hcp Y (ferromagnetic in r²SCAN, unlike the real metal; the moments lower that metal by about 40 meV per Y atom), hcp Sc (ferromagnetic in r²SCAN, unlike the real metal; the moments lower that metal by about 40 meV per Sc atom) and orthorhombic S₈.", "Our list of phases has no other structure of this formula, so none was compared."], "values": {"formation_energy_eV_per_atom": -2.232, "energy_above_hull_meV_per_atom": 25, "cohesive_energy_eV_per_atom": 5.71, "band_gap_eV": 0.0, "states_at_fermi_level_per_eV_per_atom": 0.39, "unenhanced_sommerfeld_coefficient_mJ_per_K2_per_mol_of_atoms": 0.92, "density_g_per_cm3": 3.8, "volume_Å3_per_atom": 20.49, "magnetic_order": "none", "dimensions_of_bonding": 3, "is_polar": false, "nearest_neighbours_Å": {"Sc–S": 2.62, "Y–S": 2.68}, "neighbours": {"Y1": "6 S (2 at 2.73 and 4 at 2.74 Å) [YS₆ octahedron]", "Y2": "6 S at 2.68 Å [YS₆ octahedron]", "Sc1 and Sc2": "6 S at 2.62 to 2.63 Å [ScS₆ octahedron]", "Sc3": "6 S at 2.68 Å [ScS₆ octahedron]", "S1": "3 Sc (1 at 2.62 and 2 at 2.68 Å) and 3 Y (2 at 2.68 and 1 at 2.73 Å)", "S2": "3 Sc (1 at 2.63 and 2 at 2.68 Å) and 2 Y at 2.68 Å", "S3": "4 Sc (1 at 2.62, 1 at 2.63 and 2 at 2.68 Å) and 1 Y at 2.74 Å", "S4": "2 Sc at 2.62 and 2.63 Å and 3 Y (2 at 2.68 and 1 at 2.74 Å)"}, "shortest_distances_of_other_pairs_Å": {"Y–Sc": 3.77, "Sc–Sc": 3.77, "Y–Y": 3.79}, "lowest_mixture_of_other_formulas": [{"formula": "Y6ScS8", "space_group": "Fm-3m", "share_of_atoms": 0.5, "formation_energy_eV_per_atom": -2.326, "structure_is_from": "Alexandria"}, {"formula": "Sc5S6", "space_group": "C2/m", "share_of_atoms": 0.367, "formation_energy_eV_per_atom": -2.213, "structure_is_from": "Alexandria"}, {"formula": "ScS", "space_group": "P6_3/mmc", "share_of_atoms": 0.133, "formation_energy_eV_per_atom": -2.123, "structure_is_by_analogy": true}], "energy_above_that_mixture_meV_per_atom": 25}, "structure": {"cell": {"a": 10.711, "b": 10.709, "c": 7.536, "beta": 134.67}, "sites": [["Y", "2a", 0, 0, 0], ["Y", "4f", 0.25, 0.25, 0.5], ["Sc", "2b", 0, 0.5, 0], ["Sc", "2d", 0, 0.5, 0.5], ["Sc", "4e", 0.25, 0.25, 0], ["S", "4g", 0, 0.2552, 0], ["S", "4h", 0, 0.2547, 0.5], ["S", "4i", 0.2596, 0, 0.0086], ["S", "4i", 0.2601, 0, 0.5105]], "relaxed_in": "r²SCAN", "before_relaxation": {"source": "a calculated one from the Alexandria database", "space_group": "C2/m", "cell": {"a": 10.729, "b": 10.738, "c": 7.551, "beta": 134.69}, "sites": [["Y", "2a", 0, 0, 0], ["Y", "4f", 0.25, 0.25, 0.5], ["Sc", "2b", 0, 0.5, 0], ["Sc", "2d", 0, 0.5, 0.5], ["Sc", "4e", 0.25, 0.25, 0], ["S", "4g", 0, 0.2554, 0], ["S", "4h", 0, 0.254, 0.5], ["S", "4i", 0.259, 0, 0.007], ["S", "4i", 0.2595, 0, 0.511]]}}, "notes_on_the_results": {"notes": ["Through its 6 S, Y1 shares edges with 4 Y and 6 Sc, and corners with 6 Sc. Through its 6 S, Y2 shares edges with 2 Y and 8 Sc, and corners with 6 Y (Y–S–Y 177 to 178°). Through its 6 S, Sc1 shares edges with 4 Y and 6 Sc, and corners with 6 Y. Through its 6 S, Sc2 shares edges with 6 Y and 6 Sc. Through its 6 S, Sc3 shares edges with 6 Y and 4 Sc, and corners with 6 Sc (Sc–S–Sc 177 to 178°).", "The relaxed crystal is itself among the listed phases, one from Alexandria.", "No lower state came from starting with parallel or opposed spins."]}, "run_times": {"relaxation_and_ground_state": ["The learned potential PET-MAD, first guess at the structure, which DFT may not use (15 atoms): 19 s on 4 vCPUs (AMD EPYC).", "r²SCAN single point (15 atoms, 3×3×3 k-mesh, spin-polarised): 17 s on 4 vCPUs (AMD EPYC).", "r²SCAN single point, 12 runs: from 6 s (15 atoms, 5×5×5 k-mesh, light settings) to 30 s (30 atoms, 64 k-points, spin-polarised, light settings) on 16 vCPUs (AMD EPYC), summing to 2.5 min.", "r²SCAN relaxation, 2 runs (15 atoms): 10 s (300 k-points, 3 steps) and 13 s (5×5×5 k-mesh, 4 steps) on 16 vCPUs (AMD EPYC).", "r²SCAN single point with band energies (15 atoms, 144 k-points, bands at 239 k-points): 23 s on 16 vCPUs (AMD EPYC).", "Together these used 54 vCPU-minutes."]}}